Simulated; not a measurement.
{"formula": "Ca4RhGe", "space_group": "C2/c", "property": "relaxed structure and formation energy", "method": {"name": "r²SCAN", "program": "dft", "known_error": "On alloys and other crystals with few anions or none in our tests, it missed measured formation enthalpies by 0.05 eV per atom and volumes by 1.5% on average. Its competing phases and elements may have used any of our builds. Put on one zero, their energies agreed within 0.13 meV per atom in nine of ten, but about one magnetic run in fifty ended in another state."}, "notes": ["A learned potential took the relaxation's first steps, and DFT finished it. No distortion of lower symmetry was looked for, except any that an order of spins or orbitals brings, so the crystal may be unstable against one.", "The hull is built from a list of measured and predicted phases of these elements, in the same method. Most of those were relaxed by a learned potential and then loosely by DFT, which in a few left the potential's cell as it was.", "In our tests the cohesive energies of 22 transition metals missed by 0.4 eV per atom on average, and a compound carries its elements' errors in proportion.", "The states at the Fermi level are averaged over about 0.1 eV.", "A label such as Ca1 counts that element's sites, in the structure's order.", "The formation energy is relative to fcc Ca, fcc Rh and diamond Ge.", "Our list of phases has no other structure of this formula, so none was compared."], "caution": "Some of these results are doubtful; see the notes after them.", "values": {"formation_energy_eV_per_atom": -0.494, "energy_above_hull_meV_per_atom": 48, "cohesive_energy_eV_per_atom": 3.44, "band_gap_eV": 0.0, "states_at_fermi_level_per_eV_per_atom": 0.48, "unenhanced_sommerfeld_coefficient_mJ_per_K2_per_mol_of_atoms": 1.13, "density_g_per_cm3": 3.29, "volume_Å3_per_atom": 28.26, "magnetic_order": "ferromagnetic", "kind_of_order_is_decided_in_this_method": false, "net_moment_μB_per_formula_unit": 0.41, "dimensions_of_bonding": 3, "is_polar": false, "nearest_neighbours_Å": {"Ca–Rh": 2.89, "Ca–Ge": 3.07}, "neighbours": {"Ca1": "2 Rh at 3.00 and 3.03 Å, 2 Ge at 3.10 and 3.14 Å and 8 Ca at 3.43 to 3.84 Å", "Ca2": "2 Rh at 2.89 and 2.92 Å, 2 Ge at 3.07 and 3.19 Å and 9 Ca at 3.43 to 3.92 Å", "Rh": "8 Ca at 2.89 to 3.03 Å and 2 Rh at 3.19 Å", "Ge": "8 Ca at 3.07 to 3.19 Å"}, "lowest_mixture_of_other_formulas": [{"formula": "Ca5Rh2", "space_group": "C2/c", "share_of_atoms": 0.486, "formation_energy_eV_per_atom": -0.333, "structure_is_from": "Alexandria"}, {"formula": "Ca2Ge", "space_group": "Pnma", "share_of_atoms": 0.417, "formation_energy_eV_per_atom": -0.723, "structure_is_from": "the Materials Project"}, {"formula": "Ca3Rh2Ge2", "space_group": "Pbcm", "share_of_atoms": 0.097, "formation_energy_eV_per_atom": -0.805, "structure_is_from": "Alexandria"}], "energy_above_that_mixture_meV_per_atom": 48}, "structure": {"cell": {"a": 9.203, "b": 13.566, "c": 6.383, "beta": 121.66}, "sites": [["Ca", "8f", 0.1223, 0.1751, 0.0855], ["Ca", "8f", 0.2066, 0.4427, 0.279], ["Rh", "4e", 0, 0.0037, 0.25], ["Ge", "4e", 0, 0.6368, 0.25]], "relaxed_in": "r²SCAN", "before_relaxation": {"source": "a calculated one from the Alexandria database", "space_group": "C2/c", "cell": {"a": 9.229, "b": 13.604, "c": 6.383, "beta": 121.07}, "sites": [["Ca", "8f", 0.1214, 0.1744, 0.0837], ["Ca", "8f", 0.2059, 0.4414, 0.2807], ["Rh", "4e", 0, 0.0033, 0.25], ["Ge", "4e", 0, 0.6374, 0.25]]}}, "notes_on_the_results": {"notes": ["The magnetic order is undecided, since no order with opposed spins was tried. DFT often gives a metal weak moments that the real one lacks, so this one's may not be real."]}, "run_times": {"relaxation_and_ground_state": ["The learned potential PET-MAD, first guess at the structure, which DFT may not use (12 atoms): 15 s on 4 vCPUs (AMD EPYC).", "r²SCAN single point, 2 runs (12 atoms): 17 s (105 k-points, light settings) and 27 s (36 k-points, spin-polarised) on 4 vCPUs (AMD EPYC).", "r²SCAN single point, 4 runs (12 atoms): from 11 s (105 k-points, spin-polarised, light settings) to 45 s (288 k-points, spin-polarised) on 16 vCPUs (AMD EPYC), summing to 86 s.", "r²SCAN relaxation, 2 runs (12 atoms, 120 k-points, 4 steps): 14 s and 46 s (spin-polarised) on 16 vCPUs (AMD EPYC).", "r²SCAN single point with band energies (12 atoms, 288 k-points, bands at 215 k-points, spin-polarised): 54 s on 16 vCPUs (AMD EPYC).", "Together these used 57 vCPU-minutes."]}}